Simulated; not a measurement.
{"formula": "CsPbIBr2", "space_group": "P4/mbm", "property": "refractive index and optical absorption", "method": {"name": "r²SCAN with spin–orbit coupling, by independent particles, with the shift that would give HSE06's gap without the coupling, and without excitons, local fields or phonons", "program": "dft", "known_error": "In our tests it missed 15 measured gaps of compounds of Tl, Pb or Bi by 0.4 eV on average, mostly too low, and eight refractive indices were 4% too high."}, "notes": ["Each transition is smeared by 0.1 eV, which limits how well an onset is placed.", "If this is a halide perovskite, its gap with the coupling is far too narrow: in our tests by 0.5 eV with germanium, and in static cubic cells by 1.1 to 2.1 with tin and 1.5 with lead.", "The remaining notes are on the crystal's structure and ground state.", "Without spin–orbit coupling, the gap in r²SCAN+rVV10 of a compound of Pb, Bi or Po can be far wider than the real one, as it is in PbTe and Bi₂Te₃.", "With spin–orbit coupling a gap in r²SCAN+rVV10 is usually too narrow, so it needn't be nearer the real one than the gap without."], "caution": "Some of these results are doubtful; see the notes after them.", "structure": {"cell": {"a": 8.078, "c": 6.367}, "sites": [["Cs", "2c", 0, 0.5, 0.5], ["Pb", "2a", 0, 0, 0], ["I", "2b", 0, 0, 0.5], ["Br", "4g", 0.175, 0.675, 0]], "relaxed_in": "r²SCAN+rVV10", "starting_structure": "a calculated one, made by putting other elements into a structure from the Materials Project or the Crystallography Open Database and relaxing it with the learned potential PET-OMat"}, "values": {"refractive_index_at_long_wavelengths": 2.24, "electronic_permittivity": 5.03, "refractive_index_at_589_nm": 2.53, "refractive_index_at_589_nm_by_polarisation": {"across c": 2.3, "along c": 2.95}, "birefringence_at_long_wavelengths": 0.333, "birefringence_at_589_nm": 0.647, "abbe_number": null, "onset_of_direct_absorption_at_1_per_μm_eV": 1.35, "onset_above_band_gap_eV": 0.09, "onset_of_direct_absorption_at_10_per_μm_eV": 2.43, "direct_absorption_at_589_nm_per_μm": 3.7, "efficiency_of_an_ideal_solar_cell_0.5_μm_thick_by_direct_absorption_percent": 29.1}, "ground_state": {"method": "r²SCAN+rVV10", "program": "dft", "energy_above_hull_meV_per_atom": 21, "magnetic_order": "none"}, "notes_on_the_results": {"notes": ["Every transition is moved up by 0.24 eV, which without the coupling would make the least direct gap 2.15 eV, as in HSE06. The coupling narrows r²SCAN's least direct gap by 0.88 eV, to 1.02 eV, which the shift makes 1.26 eV. It narrows r²SCAN's band gap by 0.88 eV, and the same change turns the 2.15 eV in HSE06 into 1.26 eV.", "Some polarisation reaches 1 per μm at 1.31 eV, and at 1.59 eV all of them do, a spread of 0.29 eV. By axis, it is first reached at 1.59 eV across c and 1.31 eV along c.", "Up to 8 eV, the mean ε₂, smoothed by 0.1 eV, has peaks of 3.5 at 3.0 eV, 4.3 at 4.2 eV and 3.6 at 7.0 eV.", "Light of 589 nm lies above the direct gap, so the index there is the real part of a complex one, which we haven't tested and which can change fast with the wavelength. The mean index rises by 0.1006 from 656 to 486 nm, for an Abbe number of 15.3, which doesn't count, since the crystal absorbs at or near those wavelengths.", "Sunlight (AM1.5G) offers 37.0 mA/cm² above the band gap of 1.26 eV, of which a film 500 nm thick on a mirror, with no reflection at its front, absorbs 32.7. With only the radiative loss of a perfect absorber with that gap, a film's efficiency would be 29.1%.", "Without the coupling, by the same functional and shift, absorption would reach 1 per μm at 2.22 eV, which is 0.07 eV above its band gap of 2.15 eV; the spread between polarisations would be 0.56 eV; the index at 589 nm would be 2.37; a film's efficiency would be 17.4%."]}, "run_times": {"this_property": ["r²SCAN single point, 2 runs (10 atoms): 9 s (24 k-points) and 19 s (96 k-points) on 4 vCPUs (Intel Xeon).", "r²SCAN single point with band energies (10 atoms, 24 k-points, bands at 59 k-points): 6 s on 16 vCPUs (AMD EPYC).", "r²SCAN single point with band energies (10 atoms, 24 k-points, bands at 15 k-points): 9 s on 4 vCPUs (AMD EPYC).", "HSE06 single point with band energies (10 atoms, 36 k-points, bands at 2 k-points): 12 s on 16 vCPUs (AMD EPYC).", "r²SCAN+SOC single point with band energies (10 atoms, 24 k-points, with a search for the band edges over many further k-points): 9 s on 16 vCPUs (AMD EPYC).", "r²SCAN+SOC single point with independent-particle optics (10 atoms, 54 k-points, 3,456-point k-mesh for the optics, 248 bands): 9.9 min on 16 vCPUs (AMD EPYC).", "r²SCAN single point with independent-particle optics (10 atoms, 54 k-points, 3,456-point k-mesh for the optics, 124 bands): 60 s on 16 vCPUs (AMD EPYC).", "r²SCAN single point with independent-particle optics (10 atoms, 48 k-points, 12-point k-mesh for the optics, 124 bands, k·p interpolation between the k-points): 33 s on 4 vCPUs (AMD EPYC).", "Together these used 3.1 vCPU-hours."]}}